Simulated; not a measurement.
{"material": "GaN with Ca on 16.7% of the cation sites and Hf on 16.7% of the cation sites, as a (0001) film at -2% biaxial strain", "series": ["GaN with 8 X on cation sites and 8 Hf on cation sites, in a cell of 48 formula units, as a film at -2% strain: the element X changes", "GaN with 8 Ca on cation sites and 8 X on cation sites, in a cell of 48 formula units, as a film at -2% strain: the element X changes", "GaN with n Ca on cation sites and n Hf on cation sites, in a cell of 48 formula units, as a film at -2% strain: the number n changes", "GaN with 8 Ca on cation sites and 8 Hf on cation sites, in a cell of 48 formula units, as a film: the strain changes"], "method": "Plane-wave PAW DFT in our DFT code, with static nuclei, in a neutral periodic cell of 48 formula units, Ga32Ca8Hf8N48. Structures were searched with the learned potential PET-MAD, which also proposed the steps, and relaxed on r²SCAN+rVV10's forces at the k-point (¼, ¼, ¼). Values in r²SCAN, PBEsol and LDA are each relaxed again in that functional, on its own lattice, and HSE06's are single points on the r²SCAN+rVV10 structures. Energies, gaps and charges are taken on four k-points that include Γ, after a search for lower electronic states, which also tries spin in the main method, and in the others if the gap is narrow. A gap is between the last filled and the first empty level there, a defect's included. The smooth cutoff is centred at 570 eV, or 510 eV in HSE06. The film is a bulk cell with no surfaces, whose plane is held at this strain from the same composition's stress-free wurtzite phase (positive is tensile). Its height is free. The cations are in one fixed quasi-random arrangement. Coordinations are Hoppe's effective ones, with their weighted bond lengths. The layered structure is the wurtzite's own cell, relaxed with each column's mean buckling held at zero, so it needn't be a minimum. Two cells' levels are lined up by the mean electrostatic potential at their N atoms. There is no vibrational, surface or interface energy.", "known_errors": ["The checks against measurements give mean differences, for r²SCAN+rVV10 unless another method is named. Our marks were set beforehand. A value's is in brackets, and changes between compositions or stresses have to be within 50% of their size, with 80% going the right way.", "The lattice constant a, against AlScN and GaScN films: 0.8% off on 13 values (mark 1%); the changes are 31% off; 9 of 9 go the right way. This met our marks.", "The ratio c/a, against AlScN, AlBN, GaScN and ZnMgO films: 0.9% off on 20 values (mark 1.5%); the changes are 33% off; 12 of 12 go the right way. This met our marks.", "The HSE06 gap, against AlScN, AlBN, AlYN and ZnMgO films: 12% off on 13 values (mark 10%); the changes are 39% off; 7 of 8 go the right way. This missed our marks.", "The dopant's share past which rock salt is lower than wurtzite, against where it first appears in films: 33% off on 4 values (mark 25%). This missed our marks. It's 49% against 35 to 40% in AlScN, 37% against 58% in ZnMgO, and 19% against 30% in AlCrN.", "Other dopants weren't checked, nor the effects of vacancies or strain.", "VASP's r²SCAN+rVV10 differs by 1% on 7 energies (of 339 meV per formula unit on average).", "In undoped crystals, on 33 energies (of 350 meV per formula unit on average), the differences from the RPA are 3% for r²SCAN+rVV10, 5% for r²SCAN, 9% for PBEsol, 6% for LDA and 4% for HSE06.", "A doped cell's stress-free phases are searched twice, the second time harder. So a lower form may remain.", "Another quasi-random arrangement of the dopants changed 36 energies between phases by 5% on average, and 27 meV per formula unit at most."], "energy_over_the_wurtzite_phase_meV_per_formula_unit": {"layered hexagonal (held flat)": {"r²SCAN+rVV10": 416.4, "r²SCAN": 406.6, "PBEsol": 393.3, "LDA": 411.0, "HSE06": 415.4, "methods_agree_on_the_sign": "yes"}}, "lowest_of_these": {"r²SCAN+rVV10": "wurtzite", "r²SCAN": "wurtzite", "PBEsol": "wurtzite", "LDA": "wurtzite", "HSE06": "wurtzite"}, "changes": {"from": "GaN with Ca on 16.7% of the cation sites and Hf on 16.7% of the cation sites, as a (0001) film at 0% biaxial strain", "the layered hexagonal (held flat) phase's energy over the wurtzite phase's, in meV per formula unit": {"r²SCAN+rVV10": 84.6, "r²SCAN": 72.6, "PBEsol": 81.7, "LDA": 90.9, "HSE06": 72.0, "methods_agree_on_the_sign": "yes"}, "the wurtzite phase's gap, in eV": {"r²SCAN+rVV10": 0.07, "r²SCAN": 0.07, "PBEsol": 0.07, "LDA": 0.06, "HSE06": 0.07, "methods_agree_on_the_sign": "yes"}, "the wurtzite phase's last filled and first empty levels, in eV": {"HSE06": [0.0, 0.07]}}, "phases": {"wurtzite": {"search": "PET-MAD relaxed 17 starts, of which 17 kept this phase, and r²SCAN+rVV10 refined 1.", "r²SCAN+rVV10": {"a_A": 3.281, "c_A": 5.39, "c_over_a": 1.643, "mean_u": 0.377, "least_and_most_buckling_of_a_column_A": [0.4, 0.81], "volume_per_cation_site_A3": 25.12, "by_element": {"Ga": {"coordination": 3.9, "bond_A": 1.949, "bader_charge_e": 1.63}, "Ca": {"coordination": 4.0, "bond_A": 2.269, "bader_charge_e": 1.44}, "Hf": {"coordination": 4.0, "bond_A": 2.037, "bader_charge_e": 2.3}, "N": {"coordination": 3.6, "bond_A": 1.98, "bader_charge_e": -1.71}}, "mean_stress_in_the_plane_GPa": -5.4}, "r²SCAN": {"a_A": 3.288, "c_A": 5.404}, "PBEsol": {"a_A": 3.282, "c_A": 5.395}, "LDA": {"a_A": 3.251, "c_A": 5.345}, "gap_eV": {"r²SCAN+rVV10": 1.74, "r²SCAN": 1.74, "PBEsol": 1.34, "LDA": 1.5, "HSE06": 2.53}}, "layered hexagonal (held flat)": {"r²SCAN+rVV10": {"a_A": 3.281, "c_A": 5.396, "c_over_a": 1.645, "mean_u": 0.5, "least_and_most_buckling_of_a_column_A": [0.0, 0.0], "volume_per_cation_site_A3": 25.15, "by_element": {"Ga": {"coordination": 3.2, "bond_A": 1.86, "bader_charge_e": 1.62}, "Ca": {"coordination": 4.0, "bond_A": 2.239, "bader_charge_e": 1.42}, "Hf": {"coordination": 4.2, "bond_A": 2.056, "bader_charge_e": 2.36}, "N": {"coordination": 3.0, "bond_A": 1.907, "bader_charge_e": -1.71}}, "mean_stress_in_the_plane_GPa": -16.7}, "r²SCAN": {"a_A": 3.288, "c_A": 5.499}, "PBEsol": {"a_A": 3.282, "c_A": 5.409}, "LDA": {"a_A": 3.251, "c_A": 5.321}, "gap_eV": {"r²SCAN+rVV10": 1.84, "r²SCAN": 1.76, "PBEsol": 1.42, "LDA": 1.62, "HSE06": 2.59}, "last_filled_and_first_empty_levels'_shifts_from_the_wurtzite_phase_eV": {"HSE06": [-0.14, -0.07]}}}, "r²SCAN+rVV10_structure_of_the_wurtzite_phase": {"cell_A": [[9.842, 0.0, 0.0], [0.0, 11.365, 0.0], [0.0, 0.0, 10.781]], "fractional_positions": {"Ga": "0.9976 0.0079 0.9927; 0.1687 0.2428 0.9984; 0.0018 0.1570 0.2456; 0.9954 0.0077 0.5023; 0.1582 0.2578 0.5037; 0.9977 0.1706 0.7462; 0.1647 0.4166 0.7432; 0.9880 0.6698 0.2638; 0.1576 0.9269 0.2579; 0.9938 0.4987 0.5148; 0.9899 0.6676 0.7423; 0.1601 0.9181 0.7463; 0.3304 0.1659 0.2571; 0.5067 0.4082 0.2585; 0.5096 0.2507 0.4963; 0.3310 0.4964 0.0159; 0.5012 0.7422 0.9947; 0.5125 0.9231 0.2613; 0.5162 0.7533 0.5026; 0.5066 0.9053 0.7414; 0.8348 0.2453 0.9884; 0.6723 0.1583 0.2579; 0.6743 0.9987 0.5035; 0.8359 0.2454 0.5024; 0.6703 0.1663 0.7362; 0.8331 0.4123 0.7429; 0.6598 0.4963 0.9959; 0.8347 0.9218 0.2596; 0.6792 0.4994 0.5053; 0.8311 0.7569 0.5091; 0.6712 0.6645 0.7415; 0.8405 0.9250 0.7452", "Ca": "0.1660 0.4011 0.2505; 0.3373 0.9933 0.0091; 0.3404 0.0069 0.4829; 0.3312 0.1559 0.7397; 0.5076 0.4157 0.7534; 0.3361 0.6844 0.7695; 0.6659 0.0042 0.9884; 0.8119 0.7573 0.9864", "Hf": "0.9959 0.4949 0.9897; 0.1432 0.7565 0.0110; 0.1604 0.7529 0.4991; 0.5045 0.2531 0.0102; 0.3364 0.6736 0.2338; 0.3358 0.4979 0.4977; 0.8328 0.4086 0.2504; 0.6700 0.6672 0.2552", "N": "0.9955 0.9967 0.1834; 0.1651 0.2188 0.1755; 0.9991 0.1694 0.4313; 0.1540 0.4256 0.4558; 0.0030 0.0094 0.6823; 0.1440 0.2610 0.6814; 0.0025 0.1731 0.9320; 0.1738 0.4131 0.9435; 0.9824 0.5133 0.1807; 0.1486 0.7556 0.2061; 0.9873 0.6604 0.4449; 0.1385 0.9148 0.4334; 0.9964 0.5009 0.6981; 0.1392 0.7568 0.6830; 0.0023 0.6577 0.9241; 0.1489 0.9130 0.9304; 0.3368 0.9954 0.2295; 0.5070 0.2443 0.2048; 0.3292 0.2075 0.4313; 0.5205 0.4188 0.4386; 0.3329 0.9621 0.6888; 0.5184 0.2394 0.6673; 0.3378 0.1821 0.9482; 0.4911 0.4222 0.9669; 0.3547 0.5002 0.2020; 0.5112 0.7609 0.1840; 0.3423 0.6738 0.4307; 0.5319 0.9043 0.4346; 0.3160 0.5020 0.6794; 0.5239 0.7474 0.6736; 0.3198 0.6663 0.9976; 0.5028 0.8859 0.9183; 0.6724 0.0004 0.2023; 0.8358 0.2411 0.1784; 0.6747 0.1647 0.4372; 0.8391 0.4125 0.4412; 0.6720 0.9995 0.6861; 0.8359 0.2500 0.6833; 0.6692 0.1918 0.9174; 0.8223 0.4126 0.9329; 0.6663 0.4952 0.1859; 0.8349 0.7564 0.2052; 0.6772 0.6628 0.4428; 0.8383 0.9187 0.4440; 0.6939 0.5086 0.6781; 0.8328 0.7560 0.6914; 0.6370 0.6440 0.9219; 0.8534 0.9326 0.9181"}}, "run_times": ["one phase's search with PET-MAD, and its r²SCAN+rVV10 relaxations in our DFT code, 2 runs (96 atoms): 206 to 270 s each on 8 vCPUs (AMD EPYC).", "one phase's r²SCAN+rVV10 relaxations in our DFT code as a clamped film, with starts and steps from PET-MAD (96 atoms): 224 s on 8 vCPUs (Intel Xeon).", "one route's r²SCAN+rVV10 relaxations and elastic bands in our DFT code, with starts and steps from PET-MAD (96 atoms): 1,422 s on 8 vCPUs (AMD EPYC 9755).", "r²SCAN+rVV10 single points in our DFT code, with a search for lower electronic states and Bader charges (96 atoms): 1,118 s on 8 vCPUs (AMD EPYC 9755).", "the phases, bands and saddle relaxed again in r²SCAN, in our DFT code, with steps from PET-MAD (96 atoms): 826 s on 8 vCPUs (AMD EPYC 9755).", "r²SCAN single points in our DFT code, with a search for lower electronic states (96 atoms): 570 s on 8 vCPUs (AMD EPYC 9755).", "the phases, bands and saddle relaxed again in PBEsol, in our DFT code, with steps from PET-MAD (96 atoms): 563 s on 8 vCPUs (AMD EPYC 9755).", "PBEsol single points in our DFT code, with a search for lower electronic states (96 atoms): 97 s on 8 vCPUs (AMD EPYC 9755).", "the phases, bands and saddle relaxed again in LDA, in our DFT code, with steps from PET-MAD (96 atoms): 771 s on 8 vCPUs (AMD EPYC 9755).", "LDA single points in our DFT code, with a search for lower electronic states (96 atoms): 75 s on 8 vCPUs (AMD EPYC 9755).", "HSE06 single points in our DFT code, with a search for lower electronic states (96 atoms): 36 s on one H100."]}